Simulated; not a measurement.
{"molecule": "RhH(CO)2", "what": "The cross section and rate for the ionisation of dicarbonylhydridorhodium by electrons, with its polarisability, in the gas", "formula": "C2HO2Rh", "ligands": {"CO": "carbonyl"}, "about": "Each species is calculated as one molecule in vacuum, in its lowest form found. Molecules are chosen to fill series, and some have never been made.", "series": ["The ions of MH(CO)2, in the gas", "The ions of Rh(CO)2X, in the gas", "The ions of RhH(CO)ₙ, in the gas"], "method": {"structure": "The lowest form found of the neutral, a singlet, from starts that the learned potential OrbMol-v2 proposed. It was relaxed in ωB97X-D3(BJ), in PySCF.", "cross_section": "The binary-encounter-Bethe (BEB) model of Kim and Rudd (Phys. Rev. A 50, 3954), a formula with no fitted constant, on the binding and kinetic energies of Hartree–Fock orbitals from PySCF 2.15.1. Those are in def2-TZVP. The level with the largest share (97%) of the orbital that ωB97X-D3(BJ)'s ion lacks is moved to ωB97M-V's vertical ionisation energy, as is any that lies above that, and the others keep Hartree–Fock's energies, which are often too deep. The rates depend strongly on those levels, so they're rougher than the peak. It's the total over all the ions that a collision gives, but leaves out excitation followed by autoionisation. Orbitals of like energies are listed together. Atoms beyond Ne have that basis uncontracted, and SBKJC core potentials, after Huo and Kim (Chem. Phys. Lett. 319, 576). Ionisation from those cores is left out.", "on_G₀W₀'s_levels": "The same sum, on ωB97X-D3(BJ)'s orbitals in that basis, with their binding energies from PySCF's G₀W₀ (density-fitted, by analytic continuation), and with no level moved. Each estimates a band of the photoelectron spectrum, without spin–orbit coupling, though beyond about 20 eV a real band often breaks up into satellites. Levels that DFT puts deeper than 40 eV only keep DFT's energies, and are marked so. A level's make-up is Löwdin's, in the free atoms' orbitals.", "dipole_and_polarisability": "ωB97M-V without its VV10 term, in PySCF, with all electrons in x2c-TZVPPall and diffuse functions. The polarisability is the electronic part alone, from the dipole in small static fields."}, "checks_against_measurements": ["On 1 measured peak cross section of a transition metal's compound, BEB on Hartree–Fock's levels is off by 0.30 Å² (2.0%), but that is too few to judge. BEB on G₀W₀'s levels is off by 9.7%.", "The rates, and the cross sections away from the peak, aren't checked.", "On 23 measured first photoelectron bands of transition metals' compounds (mostly closed shells), G₀W₀ is off by a mean of 0.25 eV (2.6%) and at most 0.7 eV, which passes the limit of 5% that was set beforehand. Their deeper levels aren't checked.", "On 16 measured polarisabilities (of hydrides, halides, three metallocenes and OsO4), ωB97M-V is off by a mean of 0.31 Å³ (3.6%), which passes the limit of 6% that was set beforehand, as do its trends. It had no case like this one, so this counts as unchecked."], "vertical_ionisation_energy_eV": {"ωB97M-V": 8.15, "PBE0-D3(BJ)": 8.26, "r²SCAN-D4": 8.38, "B2GP-PLYP-D3(BJ)": 8.43, "CCSD(T)": 8.3}, "Hartree–Fock_orbitals_[binding_eV,kinetic_eV,electrons]": [[9.2, 58.3, 2, "moved to the ionisation energy"], [10.5, 66.8, 2], [10.8, 73.1, 2], [11.5, 68.3, 2], [12.7, 39.7, 2], [16.5, 51.3, 2], [17.7, 52.9, 8], [18.9, 51.6, 2], [22.2, 68.9, 4], [41.4, 78.0, 4], [63.7, 64.5, 6], [101.0, 43.1, 2], [309.8, 436.2, 4], [562.3, 794.4, 4]], "BEB_cross_section_Å²": {"10 eV": 0.268, "12 eV": 0.762, "15 eV": 1.86, "20 eV": 3.76, "30 eV": 7.13, "50 eV": 10.2, "70 eV": 11.1, "100 eV": 11.2, "200 eV": 9.5, "500 eV": 5.9, "1000 eV": 3.66}, "its_peak": {"eV": 88, "Å²": 11.3}, "BEB_rate_coefficient_for_Maxwellian_electrons_m³_per_s": {"kT = 2 eV": {"value": 4.1e-16, "with_the_methods'_highest_and_lowest_ionisation_energies": [3.6e-16, 4.1e-16]}, "kT = 3 eV": {"value": 2.7e-15, "with_the_methods'_highest_and_lowest_ionisation_energies": [2.5e-15, 2.7e-15]}, "kT = 5 eV": {"value": 1.5e-14, "with_the_methods'_highest_and_lowest_ionisation_energies": [1.4e-14, 1.5e-14]}, "kT = 10 eV": {"value": 7.4e-14, "with_the_methods'_highest_and_lowest_ionisation_energies": [7.3e-14, 7.4e-14]}}, "on_G₀W₀'s_levels": {"G₀W₀_levels_[binding_eV,kinetic_eV,electrons,make-up]": [[8.0, 60.9, 2, "77% Rh 4d"], [8.7, 71.9, 2, "99% Rh 4d"], [9.2, 66.5, 2, "79% Rh 4d"], [9.9, 67.3, 2, "80% Rh 4d"], [12.3, 40.6, 2, "45% H 1s, 44% Rh 4d"], [14.6, 52.6, 2, "41% C 2s, 30% C 2p"], [16.2, 53.5, 8, "65% O 2p, 30% C 2p"], [16.7, 56.9, 2, "37% O 2p"], [19.1, 71.8, 2, "58% O 2p, 21% O 2s"], [19.4, 63.3, 2, "36% O 2p, 27% C 2s"], [35.2, 79.2, 4, "57% O 2s"], [55.9, 65.2, 4, "100% Rh 4p", "DFT's"], [56.7, 64.7, 2, "97% Rh 4p", "DFT's"], [89.4, 43.8, 2, "96% Rh 4s", "DFT's"], [283.2, 435.4, 4, "99% C 1s", "DFT's"], [525.6, 793.7, 4, "100% O 1s", "DFT's"]], "BEB_cross_section_Å²": {"8 eV": 0.00361, "10 eV": 0.518, "12 eV": 1.38, "15 eV": 2.73, "20 eV": 5.23, "30 eV": 9.07, "50 eV": 12.3, "70 eV": 13.3, "100 eV": 13.2, "200 eV": 11.0, "500 eV": 6.77, "1000 eV": 4.18}, "its_peak": {"eV": 82, "Å²": 13.4}, "BEB_rate_coefficient_for_Maxwellian_electrons_m³_per_s": {"kT = 2 eV": 6.8e-16, "kT = 3 eV": 4.1e-15, "kT = 5 eV": 2.1e-14, "kT = 10 eV": 9.7e-14}, "agreement": "Its first level, at 7.97 eV, is 2% below ωB97M-V's vertical ionisation energy without its spin–orbit shift. Its peak is 18% above that on Hartree–Fock's levels, and its rate at kT = 3 eV is 54% above theirs."}, "in_ωB97M-V": {"dipole_moment_D": 1.6, "mean_polarisability_Å³": 10.4}, "atoms_in_ωB97X-D3(BJ)_Å": "Rh 0.000 0.000 0.000; H 1.443 -0.466 0.064; C 0.824 1.552 -0.757; O 1.431 2.438 -1.123; C -0.248 -1.502 1.159; O -0.257 -2.369 1.891", "run_times": ["ωB97X-D3(BJ) relaxations of a neutral species, with its vibrations, and its single points in four functionals and with spin–orbit coupling, and its ions at that structure, its Hartree–Fock orbitals and its dipole in small fields, in PySCF (6 atoms): 454 s on 4 vCPUs (AMD EPYC).", "ωB97X-D3(BJ) single points of a neutral and its cation, with the neutral's Hartree–Fock orbitals and G0W0 levels, in PySCF (6 atoms): 41 s on 4 vCPUs (AMD EPYC)."]}